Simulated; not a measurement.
{"formula": "InSb2Te", "space_group": "C2/m", "property": "relaxed structure and formation energy", "method": {"name": "r²SCAN+rVV10", "program": "dft"}, "notes": ["A learned potential took the relaxation's first steps, and DFT finished it. No distortion of lower symmetry was looked for, except any that an order of spins or orbitals brings, so the crystal may be unstable against one.", "The values with spin–orbit coupling rest on a further run, with no atom moved. All the others leave it out.", "The hull is built from a list of measured and predicted phases of these elements, in the same method. Most of those were relaxed by a learned potential and then loosely by DFT, which in a few left the potential's cell as it was.", "The states at the Fermi level are averaged over about 0.1 eV.", "The formation energy is relative to fcc In, rhombohedral Sb and trigonal Te.", "Our list of phases has no other structure of this formula, so none was compared."], "structure": {"cell": {"a": 12.86, "b": 4.335, "c": 4.453, "beta": 107.43}, "sites": [["In", "2a", 0, 0, 0], ["Sb", "4i", 0.2428, 0, 0.2114], ["Te", "2d", 0, 0.5, 0.5]], "relaxed_in": "r²SCAN+rVV10", "before_relaxation": {"source": "a calculated one from the Alexandria database", "space_group": "C2/m", "cell": {"a": 13.013, "b": 4.432, "c": 4.504, "beta": 107.94}, "sites": [["In", "2a", 0, 0, 0], ["Sb", "4i", 0.2464, 0, 0.2134], ["Te", "2d", 0, 0.5, 0.5]]}}, "values": {"formation_energy_eV_per_atom": -0.13, "energy_above_hull_meV_per_atom": 90, "cohesive_energy_eV_per_atom": 2.82, "band_gap_eV": 0.0, "states_at_fermi_level_per_eV_per_atom": 0.36, "unenhanced_sommerfeld_coefficient_mJ_per_K2_per_mol_of_atoms": 0.85, "density_g_per_cm3": 6.81, "volume_Å3_per_atom": 29.6, "magnetic_order": "none", "formation_energy_with_spin_orbit_eV_per_atom": -0.128, "band_gap_with_spin_orbit_eV": 0.0, "states_at_fermi_level_with_spin_orbit_per_eV_per_atom": 0.37, "dimensions_of_bonding": 3, "is_polar": false, "nearest_neighbours_Å": {"Sb–Sb": 2.91, "In–Sb": 2.98, "In–Te": 3.11}, "neighbours": {"In": "2 Sb at 2.98 Å and 4 Te at 3.11 Å", "Sb": "4 Sb (2 at 2.91 and 2 at 3.32 Å), 1 In at 2.98 Å and 1 Te at 3.17 Å", "Te": "4 In at 3.11 Å and 2 Sb at 3.17 Å [TeIn₄Sb₂ octahedron, angles 86 to 94°]"}, "lowest_mixture_of_other_formulas": [{"formula": "InTe", "space_group": "R3m", "share_of_atoms": 0.5, "formation_energy_eV_per_atom": -0.439, "structure_is_by_analogy": true}, {"formula": "Sb", "share_of_atoms": 0.5}], "energy_above_that_mixture_meV_per_atom": 90}, "notes_on_the_results": {"notes": ["Through its 4 Te, In shares edges with 4 In, and corners with 4 In (In–Te–In 180°). That count leaves out Sb.", "No moments survive from a start with parallel spins."], "on_the_method": {"known_error": "On compounds with a large volume per atom in our tests, it missed measured formation enthalpies by 0.06 eV per atom and volumes by 1.7% on average. Its competing phases and elements may have used any of our builds. Put on one zero, their energies agreed within 0.13 meV per atom in nine of ten, but about one magnetic run in fifty ended in another state."}}, "run_times": {"relaxation_and_ground_state": ["The learned potential PET-MAD, first guess at the structure, which DFT may not use (4 atoms): 10 s on 4 vCPUs (Intel Xeon).", "r²SCAN+rVV10 single point, 3 runs (4 atoms): from 9 s (256 k-points, spin-polarised, light settings) to 10 s (72 k-points, spin-polarised) on 4 vCPUs (AMD EPYC), summing to 28 s.", "r²SCAN+rVV10 relaxation, 2 runs (4 atoms): 13 s (320 k-points, 9 steps) and 31 s (1,944 k-points, 8 steps) on 16 vCPUs (AMD EPYC).", "r²SCAN+rVV10 single point with band energies (4 atoms, 405 k-points, bands at 524 k-points): 9 s on 16 vCPUs (AMD EPYC).", "r²SCAN+rVV10 single point with density of states (4 atoms, 1,176 k-points): 13 s on 16 vCPUs (Intel Xeon).", "r²SCAN+rVV10+SOC single point with density of states (4 atoms, 1,176 k-points): 36 s on 16 vCPUs (AMD EPYC).", "Together these used 30 vCPU-minutes."]}}